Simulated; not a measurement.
{"formula": "C8H7BaNO5", "space_group": "P-1", "property": "relaxed structure and formation energy", "method": {"name": "r²SCAN+rVV10", "program": "dft", "known_error": "On molecular and organic crystals with hydrogen in our tests, none with a Hubbard U, it put 14 formation energies 0.1 eV per atom below their measured enthalpies, and made volumes 5% too small, on average. Its competing phases and elements may have used any of our builds. Put on one zero, their energies agreed within 0.13 meV per atom in nine of ten, but about one magnetic run in fifty ended in another state."}, "notes": ["The hull is built from a list of measured and predicted phases of these elements, in the same method. Most of those were relaxed by a learned potential and then loosely by DFT, which in a few left the potential's cell as it was.", "The formation energy leaves out zero-point energy, which matters with so much hydrogen, and in our tests those of compounds rich in N–H bonds lay 0.06 to 0.19 eV per atom below their measured enthalpies.", "An organic compound can lie far above the hull and still keep, since its bonds change only over high barriers.", "The groups are judged by their atoms' distances, and leave out bonds to metals.", "A label such as C1 counts that element's sites, in the structure's order.", "The formation energy is relative to bcc Ba, graphite, O₂ molecules, N₂ molecules and H₂ molecules.", "Our list of phases has no other structure of this formula, so none was compared.", "The gap in r²SCAN+rVV10 is typically 20 to 30% too narrow, by our tests."], "values": {"formation_energy_eV_per_atom": -0.802, "energy_above_hull_meV_per_atom": 126, "cohesive_energy_eV_per_atom": 5.31, "band_gap_eV": 2.97, "gap_is_direct": false, "least_direct_gap_eV": 3.02, "density_g_per_cm3": 2.52, "volume_Å3_per_atom": 10.04, "magnetic_order": "none", "covalent_groups_of_non_metals_per_formula_unit": {"C8H5NO4": 1, "H2O": 1}, "dimensions_of_bonding": 2, "is_polar": false, "nearest_neighbours_Å": {"O–H": 0.98, "N–H": 1.02, "C–H": 1.08, "C–O": 1.25, "C–C": 1.39, "C–N": 1.39, "Ba–O": 2.67}, "neighbours": {"Ba": "7 O at 2.67 to 2.96 Å and 1 N at 2.89 Å", "C1 and C3": "2 O at 1.25 to 1.28 Å (122 to 123° apart) and 1 C at 1.50 Å", "C2, C6 and C7": "1 H at 1.08 Å and 2 C at 1.39 to 1.40 Å (C–C–C 120 to 121°)", "C4 and C5": "3 C at 1.39 to 1.50 Å", "C8": "1 N at 1.39 Å and 2 C at 1.40 Å", "O1 and O3": "1 C at 1.26 to 1.28 Å and 2 Ba at 2.67 to 2.96 Å", "O2": "2 H at 0.98 Å (107° apart) and 1 Ba at 2.71 Å", "O4 and O5": "1 C at 1.25 to 1.27 Å and 1 Ba at 2.75 to 2.87 Å", "N": "2 H at 1.02 Å (108° apart), 1 C at 1.39 Å and 1 Ba at 2.89 Å", "H1 and H3": "1 O at 0.98 Å, facing 1 O at 1.74 Å (O–H···O 169 to 178°)", "H2, H4 and H5": "1 C at 1.08 Å", "H6 and H7": "1 N at 1.02 Å, facing 1 O at 2.03 to 2.15 Å (N–H···O 137 to 161°)"}, "shortest_distances_of_other_pairs_Å": {"Ba–C": 3.2}, "lowest_mixture_of_other_formulas": [{"formula": "NH3·H2O", "space_group": "Pbca", "share_of_atoms": 0.318, "formation_energy_eV_per_atom": -0.675}, {"formula": "C", "share_of_atoms": 0.318}, {"formula": "BaCO3", "space_group": "Pnma", "share_of_atoms": 0.227, "formation_energy_eV_per_atom": -2.494, "structure_is_from": "the Materials Project"}, {"formula": "H2O", "space_group": "R-3", "share_of_atoms": 0.136, "formation_energy_eV_per_atom": -1.067, "structure_is_from": "the Materials Project"}], "energy_above_that_mixture_meV_per_atom": 126}, "measured": ["Measured at 295 K: a = 7.762 Å, b = 7.965 Å, c = 8.342 Å, α = 79.62°, β = 65.57° and γ = 83.58° (Wu and Lin, Acta Crystallographica E, 2011; COD 2231928). The relaxed volume is 4.3% smaller. In the measured cell, the relaxed fractional coordinates put every atom but H within 0.10 Å of its measured place, and every H within 0.32 Å. A measured place of H is often rough, above all where it was found with X-rays, which hardly see H and put it too near the atom that it is bonded to.", "Measured: volume 10.49 Å³/atom (295 K, diffraction)."], "structure": {"cell": {"a": 7.531, "b": 7.895, "c": 8.303, "alpha": 79.67, "beta": 65.43, "gamma": 84.99}, "sites": [["Ba", "2i", 0.0456, 0.1001, 0.2136], ["C", "2i", 0.2032, 0.7262, 0.3374], ["C", "2i", 0.2418, 0.4801, 0.5582], ["C", "2i", 0.2542, 0.2337, 0.792], ["C", "2i", 0.2578, 0.5427, 0.3851], ["C", "2i", 0.2818, 0.3071, 0.6038], ["C", "2i", 0.3246, 0.435, 0.2552], ["C", "2i", 0.344, 0.1989, 0.4748], ["C", "2i", 0.3744, 0.2631, 0.2971], ["O", "2i", 0.1449, 0.8236, 0.4555], ["O", "2i", 0.1743, 0.6667, 0.9074], ["O", "2i", 0.2151, 0.0737, 0.8433], ["O", "2i", 0.2164, 0.778, 0.1795], ["O", "2i", 0.2681, 0.3279, 0.8927], ["N", "2i", 0.4387, 0.154, 0.1686], ["H", "2i", 0.21, 0.545, 0.9001], ["H", "2i", 0.1965, 0.5653, 0.6567], ["H", "2i", 0.1906, 0.6926, 1.0113], ["H", "2i", 0.3425, 0.4855, 0.1192], ["H", "2i", 0.3731, 0.0637, 0.5108], ["H", "2i", 0.4674, 0.94, 0.8125], ["H", "2i", 0.4987, 0.7835, 0.9594]], "relaxed_in": "r²SCAN+rVV10", "before_relaxation": {"source": "a measured one from the Crystallography Open Database", "space_group": "P-1", "cell": {"a": 7.762, "b": 7.965, "c": 8.342, "alpha": 79.62, "beta": 65.57, "gamma": 83.58}, "sites": [["Ba", "2i", 0.0478, 0.0979, 0.2122], ["C", "2i", 0.2029, 0.7256, 0.3391], ["C", "2i", 0.2367, 0.4783, 0.5594], ["C", "2i", 0.244, 0.2324, 0.7936], ["C", "2i", 0.2556, 0.542, 0.3867], ["C", "2i", 0.2751, 0.306, 0.6051], ["C", "2i", 0.3232, 0.4346, 0.2571], ["C", "2i", 0.3385, 0.1988, 0.4757], ["C", "2i", 0.3688, 0.2627, 0.2996], ["O", "2i", 0.1383, 0.8207, 0.4588], ["O", "2i", 0.1803, 0.6721, 0.9018], ["O", "2i", 0.2032, 0.076, 0.843], ["O", "2i", 0.2226, 0.7783, 0.1814], ["O", "2i", 0.2563, 0.3248, 0.8942], ["N", "2i", 0.4296, 0.1521, 0.1704], ["H", "2i", 0.1919, 0.5589, 0.9206], ["H", "2i", 0.1983, 0.5512, 0.6446], ["H", "2i", 0.2053, 0.7153, 0.9733], ["H", "2i", 0.3382, 0.4779, 0.1411], ["H", "2i", 0.361, 0.0829, 0.5071], ["H", "2i", 0.4595, 0.9208, 0.8253], ["H", "2i", 0.4754, 0.7931, 0.9378]]}}, "notes_on_the_results": {"notes": ["DFT reaches this structure both by itself and after a learned potential has taken the relaxation's first steps. No distortion of lower symmetry was looked for, except any that an order of spins or orbitals brings, so the crystal may be unstable against one.", "Through its 7 O and 1 N, Ba shares edges with 2 Ba. That count leaves out C.", "The strongest bonds, judged by their lengths, form layers, and the shortest contact between those is O–H at 2.03 Å. Between atoms other than H it is O–N at 2.97 Å.", "No moments survive from a start with parallel spins.", "The band gap is indirect, from a point near k = (0.38, 0.38, 0.53) to the zone-boundary point k = (0, 0, 0.5). The least direct gap lies at the zone-boundary point k = (0, 0, 0.5). Here k is in the reciprocal axes of the conventional cell."]}, "run_times": {"relaxation_and_ground_state": ["The learned potential PET-MAD, first guess at the structure, which DFT may not use (44 atoms): 30 s on 4 vCPUs (AMD EPYC).", "r²SCAN+rVV10 single point, 2 runs (44 atoms, 3×3×3 k-mesh, spin-polarised): 13 to 14 s each on 16 vCPUs (AMD EPYC).", "r²SCAN+rVV10 relaxation, 4 runs (44 atoms): from 15 s (18 k-points, 6 steps) to 23 s (96 k-points, 2 steps) on 16 vCPUs (AMD EPYC), summing to 74 s.", "r²SCAN+rVV10 single point with band energies, 3 runs (44 atoms, 3×3×3 k-mesh): from 10 s (bands at 15 k-points) to 23 s (bands at 117 k-points) on 16 vCPUs (AMD EPYC), summing to 48 s.", "Together these used 42 vCPU-minutes."]}}